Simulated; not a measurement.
{"formula": "C26H28N4O10", "space_group": "P-1", "property": "refractive index and optical absorption", "method": {"name": "r²SCAN+rVV10 by independent particles, moved to HSE06's gap, without excitons, local fields, phonons or spin–orbit coupling", "program": "dft", "known_error": "In our tests on three crystals of molecules or rare-gas atoms the refractive index was 6 to 9% too high, partly because their relaxed cells are denser than the measured ones."}, "notes": ["Local fields, which are strong in a molecule or a molecular ion, would lower the index most along its bonds, and can halve the birefringence, though they hardly changed a carbonate's.", "The onsets rest on HSE06's gap, which is too narrow in such crystals, and leave out excitons, which lower a real edge and so take back much of that error, or reverse it. In our two tests, that gap lay 0.3 and 0.4 eV above the measured edge of absorption.", "Coordinates of k are in the reciprocal axes of the conventional cell."], "caution": "The crystal's structure or ground state is in some doubt; see the notes after the results.", "structure": {"cell": {"a": 4.808, "b": 10.875, "c": 12.665, "alpha": 112.27, "beta": 96.28, "gamma": 93.5}, "sites": [["C", "2i", 0.0242, 0.0439, 0.4718], ["C", "2i", 0.0441, 0.4292, 0.3423], ["C", "2i", 0.0498, 0.5035, 0.2637], ["C", "2i", 0.1174, 0.8766, 0.6844], ["C", "2i", 0.1425, 0.6995, 0.0944], ["C", "2i", 0.1646, 0.9679, 0.6256], ["C", "2i", 0.1792, 0.3, 0.2947], ["C", "2i", 0.1837, 0.8988, 0.051], ["C", "2i", 0.26, 0.1412, 0.5139], ["C", "2i", 0.3164, 0.2305, 0.4538], ["C", "2i", 0.394, 0.0647, 0.6656], ["C", "2i", 0.4416, 0.1516, 0.6101], ["C", "2i", 0.4369, 0.7056, 0.953], ["H", "2i", 0.0659, 0.3411, 0.7576], ["H", "2i", 0.0152, 0.9246, 0.1037], ["H", "2i", 0.0955, 0.2439, 0.2045], ["H", "2i", 0.1738, 0.59, 0.6458], ["H", "2i", 0.1186, 0.9011, 0.9665], ["H", "2i", 0.1564, 0.4951, 0.4266], ["H", "2i", 0.2069, 0.599, 0.0739], ["H", "2i", 0.3694, 0.9715, 0.0931], ["H", "2i", 0.3529, 0.2398, 0.0172], ["H", "2i", 0.3595, 0.7089, 0.87], ["H", "2i", 0.4058, 0.3202, 0.3019], ["H", "2i", 0.3788, 0.7726, 0.3588], ["H", "2i", 0.4516, 0.6023, 0.9422], ["H", "2i", 0.4629, 0.9278, 0.2596], ["O", "2i", -0.0147, 0.7458, 0.1686], ["O", "2i", 0.084, 0.3884, 0.7028], ["O", "2i", 0.1652, 0.467, 0.1775], ["O", "2i", 0.2794, 0.8792, 0.767], ["O", "2i", 0.4787, 0.6858, 0.5158], ["N", "2i", 0.1254, 0.2136, 0.3567], ["N", "2i", 0.2481, 0.765, 0.0354]], "relaxed_in": "r²SCAN+rVV10", "starting_structure": "a measured one from the Crystallography Open Database"}, "values": {"refractive_index_at_long_wavelengths": 1.79, "electronic_permittivity": 3.21, "refractive_index_at_589_nm": 1.91, "refractive_index_at_589_nm_by_polarisation": {"at 53° from a": 1.6, "at 42° from a": 1.94, "at 36° from b": 2.16}, "birefringence_at_long_wavelengths": 0.353, "birefringence_at_589_nm": 0.551, "abbe_number": null, "onset_of_direct_absorption_at_1_per_μm_eV": 2.61, "onset_above_band_gap_eV": 0.0, "onset_of_direct_absorption_at_10_per_μm_eV": 2.61, "direct_absorption_at_589_nm_per_μm": 0, "efficiency_of_an_ideal_solar_cell_0.5_μm_thick_by_direct_absorption_percent": 10.6}, "ground_state": {"method": "r²SCAN+rVV10", "program": "dft", "energy_above_hull_meV_per_atom": 167, "magnetic_order": "none"}, "notes_on_the_results": {"notes": ["Every transition is moved up by 0.63 eV, which makes the least direct gap 2.61 eV, as in HSE06. That is also its band gap.", "The transition across r²SCAN+rVV10's least direct gap, at the zone-boundary point k = (0.5, 0.5, −0.5), is weak: its Kane energy 2|p|²/m is 0.60 eV, as a mean over polarisations. The first transition at that point whose mean Kane energy is 1 eV or more lies 2.56 eV higher. But absorption is strong just above that gap, so the transition across the least direct gap doesn't describe the edge.", "Some polarisation reaches 1 per μm at 2.61 eV, and at 3.00 eV all of them do, a spread of 0.39 eV. The first polarisation lies at 42° from c and the last at 56° from b, 83° apart.", "Up to 10 eV, the mean ε₂, smoothed by 0.1 eV, has 6 peaks, of which the lowest in energy and the most prominent are 1.6 at 3.3 eV, 1.7 at 5.3 eV, 4.2 at 6.2 eV and 1.5 at 7.9 eV.", "The mean index rises by 0.3375 from 656 to 486 nm, for an Abbe number of 2.7, which doesn't count, since the crystal absorbs at or near those wavelengths.", "Sunlight (AM1.5G) offers 5.0 mA/cm² above the band gap of 2.61 eV, of which a film 500 nm thick on a mirror, with no reflection at its front, absorbs 5.0. With only the radiative loss of a perfect absorber with that gap, a film's efficiency would be 10.6%.", "The remaining notes are on the crystal's structure and ground state.", "In our tests on crystals of molecules, so narrow a gap in r²SCAN+rVV10 was typically 25 to 40% narrower than HSE06's, which may itself be too narrow."]}, "run_times": {"this_property": ["HSE06 single point with band energies (68 atoms, 20 k-points, bands at 6 k-points): 75 s on 32 vCPUs (Intel Xeon).", "r²SCAN+rVV10 single point with independent-particle optics (68 atoms, 36 k-points, 18-point k-mesh for the optics, 260 bands, k·p interpolation between the k-points): 34 s on 16 vCPUs (AMD EPYC).", "r²SCAN+rVV10 single point with independent-particle optics (68 atoms, 36 k-points, 1 k-point for the optics, 86 empty bands): 66 s on 16 vCPUs (Intel Xeon).", "Together these used 67 vCPU-minutes."]}}